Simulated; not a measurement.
{"formula": "AgS2O6F2", "space_group": "P2_1/c", "property": "vacancy", "of": {"defect": "O vacancy", "site": ["O", "4e", 0.1465, 0.1186, 0.9108], "charge": 0}, "method": {"name": "r²SCAN supercell, relaxed in a fixed cell", "program": "dft", "known_error": "In 25 pure metals the vacancy's energy was 0.3 eV from the measured one on average and up to 1.1 eV off, and O's in twelve oxides 0.8 eV and up to 1.9; no alloy or metallic compound was checked, and of magnetic compounds only two oxides, whose O vacancies were 0.3 and 0.9 eV too high."}, "notes": ["It is in a ferromagnetic supercell of 88 atoms that repeats every 10.6 Å.", "In the compound the chemical potential of O is at most its element's, and wherever it is lower, the vacancy costs less by as much.", "Only the neutral defect was calculated, though in a crystal with a gap a charged one may cost less.", "An element's sites are numbered in the order in which the structure lists them.", "The remaining notes are on the crystal's structure and ground state.", "r²SCAN can choose the wrong magnetic order, or give one to a crystal that really has none."], "caution": "The crystal's structure or ground state is in some doubt; see the notes after the results.", "structure": {"cell": {"a": 10.24, "b": 7.819, "c": 8.965, "beta": 113.46}, "sites": [["Ag", "2a", 0, 0, 0], ["Ag", "2d", 0.5, 0, 0.5], ["S", "4e", 0.1467, 0.2193, 0.3306], ["S", "4e", 0.344, 0.7344, 0.2034], ["O", "4e", 0.0255, 0.2045, 0.174], ["O", "4e", 0.1465, 0.1186, 0.9108], ["O", "4e", 0.2101, 0.6906, 0.6798], ["O", "4e", 0.282, 0.1744, 0.3311], ["O", "4e", 0.3515, 0.6641, 0.0567], ["O", "4e", 0.4709, 0.6641, 0.7957], ["F", "4e", 0.114, 0.0833, 0.4392], ["F", "4e", 0.3585, 0.5747, 0.3134]], "relaxed_in": "r²SCAN", "starting_structure": "a calculated one from the Materials Project"}, "values": {"formation_energy_with_its_atom_put_in_its_element_eV": 1.89, "the_same_with_no_atom_moved_eV": 2.46, "element_as": "O₂ molecules", "change_of_net_moment_muB": -2.0}, "ground_state": {"method": "r²SCAN", "program": "dft", "energy_above_hull_meV_per_atom": 0, "magnetic_order": "ferromagnetic", "kind_of_order_is_decided_in_this_method": false}, "notes_on_the_results": {"notes": ["Of the sites that DFT relaxed, the cheapest is O2.", "Relaxing moves the nearest atom, S, by 0.20 Å inwards. The distances that shorten by 0.4 Å or more, to under 3.6 Å, are 1 Ag–S from 3.35 to 2.47 Å, 1 Ag–F from 3.58 to 3.13 Å, 1 Ag–O from 4.54 to 3.30 Å, 1 Ag–O from 3.82 to 3.34 Å, 1 O–S from 3.69 to 3.19 Å, 1 O–S from 3.80 to 3.24 Å and 2 more, which may include new bonds. One further O atom moves by 1.0 Å.", "The crystal's gap in r²SCAN is 0.66 eV, and the vacancy leaves no level deep in it, and no free electrons or holes. Its filled levels lie up to about 0.1 eV above the valence band, so any electrons that it frees lie there or lower.", "A learned potential (PET-OMat) gave DFT its first guesses, and found no other low minimum by pushing the atoms around this vacancy. From the undistorted crystal, DFT reached the same energy. Also relaxed: O5, 0.04 eV higher (its largest move is O's 1.36 Å, its shortest new contact is Ag–S at 2.45 Å and its highest filled level lies about 0.2 eV above the valence band); O1, 0.06 eV higher (its largest move is O's 1.28 Å and its shortest new contact is Ag–S at 2.45 Å); O6 from its first guess, 0.13 eV higher (its largest move is O's 1.25 Å, its shortest new contact is Ag–S at 2.45 Å and its highest filled level lies about 0.2 eV above the valence band); O4, 0.19 eV higher; O3, 0.22 eV higher; O6 from the undistorted crystal, 0.26 eV higher.", "The remaining notes are on the crystal's structure and ground state.", "The magnetic order is undecided, since the lowest states are too close to rank with confidence.", "Without a U, the gap in r²SCAN of a compound with moments on an open d shell can be several times too narrow."]}, "run_times": {"this_property": ["The learned potential PET-OMat, relaxations of a supercell with a vacancy (87 atoms, 6 defect positions): 4.6 min on 16 vCPUs (Intel Xeon).", "r²SCAN relaxation in a fixed cell, 14 runs (12 k-points, spin-polarised): from 65 s (87 atoms, 7 steps) to 7.6 min (87 atoms, 6 steps) on 16 vCPUs, summing to 45 min.", "r²SCAN single point, 21 runs (spin-polarised): from 15 s (44 atoms, 24 k-points) to 4.5 min (87 atoms, 36 k-points) on 16 vCPUs, summing to 27 min.", "Together these used 20 vCPU-hours.", "Its runs, timed or not, include those on the perfect crystal, but not any shared ones behind its element's energy."]}}